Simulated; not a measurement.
{"formula": "ScZrNiPt", "space_group": "F-43m", "property": "Bader charges", "method": {"name": "r²SCAN, with Bader's analysis of the density", "program": "our DFT code", "known_error": "In our tests on over 100 crystals, our DFT code's and VASP's mean charges of an element differed by 0.01 e in the median, and by about 0.3 e at most, in perchlorates, where our DFT code's match a calculation with all the electrons."}, "notes": ["A Bader charge is not an oxidation state: in a salt it's usually smaller, and in an alloy it also counts how the atoms share the space.", "Our own script averages the atoms' charges, and gives any maximum of the density on a bond between two like atoms of a non-metal or metalloid to those atoms.", "Electrons between the atoms, as in an electride, count as an atom's unless the density has a maximum there.", "The values leave out spin–orbit coupling."], "structure": {"cell": {"a": 6.506}, "sites": [["Sc", "4a", 0, 0, 0], ["Zr", "4b", 0.5, 0.5, 0.5], ["Ni", "4c", 0.25, 0.25, 0.25], ["Pt", "4d", 0.75, 0.75, 0.75]], "relaxed_in": "r²SCAN", "starting_structure": "a calculated one from the Alexandria database"}, "values": {"mean_charges_e": {"Sc": 1.6, "Zr": 1.6, "Ni": -1.06, "Pt": -2.15}, "mean_basin_volumes_Å3": {"Sc": 10.4, "Zr": 13.9, "Ni": 18.2, "Pt": 26.3}}, "ground_state": {"method": "r²SCAN", "program": "our DFT code", "energy_above_hull_meV_per_atom": 107, "magnetic_order": "none"}, "run_times": {"this_property": ["Our DFT code, r²SCAN single point with Bader charges (4 atoms, 15×15×15 k-mesh): 21 s on 4 vCPUs (Intel Xeon)."]}}